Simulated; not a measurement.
{"formula": "VP2", "space_group": "I4/mcm", "property": "magnetic ground state among collinear orders", "method": {"name": "r²SCAN", "program": "our DFT code", "known_error": "On metals of V to Ni other than oxides and halides in our tests, it told rightly whether a magnet has a net moment or is an antiferromagnet in 82 of 96, made strong magnets' net moments 14% too large on average, and gave moments to 13 of 22 that have no magnetic order. Its competing phases and elements may have used any of our builds. Put on one zero, their energies agreed within 0.13 meV per atom in nine of ten, but about one magnetic run in fifty ended in another state."}, "notes": ["The moments are spins alone, and a site's is that within a sphere whose radius is about 0.4 of its atom's shortest bond.", "Plain r²SCAN's moments in the antiferromagnetic metals that we tested were about right where the measured ones are large, but 1 to 2 μB too high where those are about 2 μB or less. Plain r²SCAN also gives moments, small or large, to many metals that have no magnetic order."], "caution": "Some of these results are doubtful; see the notes after them.", "values": {"magnetic_order": "antiferromagnetic", "kind_of_order_is_decided_in_this_method": true, "net_moment_μB_per_formula_unit": 0.0, "site_moments_μB": {"V": [1.07, -1.07]}, "list_of_orders": [{"order": "the ground state's order (spins opposed in all of the V–V pairs at 2.81 Å and none at 3.85 Å)", "energy_meV_per_magnetic_atom": -113}, {"order": "spins opposed in all of the V–V pairs at 2.81 Å and half at 3.85 Å (0.8 μB on V)", "energy_meV_per_magnetic_atom": -49}, {"order": "spins opposed in all of the V–V pairs at 2.81 Å and all at 3.85 Å (0.6 μB on V)", "energy_meV_per_magnetic_atom": -15.4}, {"order": "parallel spins (0.8 μB on V)", "energy_meV_per_magnetic_atom": 0}]}, "structure": {"cell": {"a": 5.441, "c": 5.61}, "sites": [["V", "4a", 0, 0, 0.25], ["P", "8h", 0.1416, 0.6416, 0]], "relaxed_in": "r²SCAN", "starting_structure": "a guess, made by putting other elements into another crystal's structure, and relaxing or resizing it with learned potentials"}, "ground_state": {"method": "r²SCAN", "program": "our DFT code", "energy_above_hull_meV_per_atom": 134}, "repeats": [{"of": "relaxation and ground state", "report": ["VASP relaxed VP₂ again in r²SCAN, from our DFT code's structure and magnetic order, with VASP's own PAW files and energies of the elements. Our DFT code's values are in brackets.", "It has space group I4/mcm, with a = 5.441 Å (5.441 Å), c = 5.617 Å (5.610 Å), and no atom shifted by more than 0.001 Å within the cell.", "Formation energy: −0.524 eV per atom (−0.526).", "Volume: 13.86 Å³ per atom (13.84).", "Gap: 0.00 eV (0.00).", "Largest site moment: 1.07 μB (1.07).", "The repeat ended in the magnetic order that it was started in.", "The repeat started only from the ground state's magnetic order, so it doesn't test which order is lowest."], "run_times": {"this_calculation": ["The learned potential PET-OMat, finite-difference Hessian to precondition DFT's relaxation (12 atoms): 7 s on 4 vCPUs (Intel Xeon).", "VASP, r²SCAN relaxation (12 atoms, 588 k-points, spin-polarised, 3 steps): 17 min on 16 vCPUs (AMD EPYC).", "VASP, r²SCAN single point with band energies (12 atoms, 588 k-points, bands at 90 k-points, spin-polarised): 12 min on 16 vCPUs (Intel Xeon).", "Together these used 7.5 vCPU-hours."]}}], "notes_on_the_results": {"notes": ["By their coarse meshes of k-points, the list's energies can be several meV off.", "The crystal lies 134 meV per atom above another structure of this formula, one from the Materials Project in space group C2/m.", "Spins are opposed in all of the V–V pairs at 2.81 Å and in none at 3.85 Å. The spins form alternating (001) layers, 2.8 Å apart. Only some starts reach its moments, and DFT often gives such a metal moments that the real one lacks, so this one's may not be real.", "This is the lowest state found from 17 collinear starts. The list's distances and energies, per V, are from rougher runs with fewer k-points, on one structure close to the final one. With the two compared states relaxed and with the full k-points, this state lies 98 meV per V below the state without moments. The list leaves out further states, from +10.6 up."]}}